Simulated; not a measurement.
{"formula": "KYTeS", "space_group": "R3m", "property": "band gap", "method": {"name": "HSE06, without phonons or spin–orbit coupling, but for the values that name the coupling", "program": "dft", "known_error": "In our tests on 150 semiconductors to which it gave 1 to 4 eV, HSE06 missed the measured gap by 0.3 eV on average, and was up to about 1 eV too narrow in ionic ones."}, "notes": ["The change that spin–orbit coupling makes to the gap is from HSE06 made self-consistent with it.", "In our tests on 16 gaps under 4 eV, HSE06 with the coupling was 0.2 eV narrower than measured on average, and it can be 1 eV narrower in an ionic crystal.", "Coordinates of k are in the reciprocal axes of the conventional cell."], "values": {"band_gap_eV": 1.99, "gap_type": "indirect", "valence_top_at": "Γ", "conduction_bottom_at": "zone-boundary point k = (0, 0.5, 1)", "least_direct_gap_eV": 2.94, "least_direct_gap_at": "zone-boundary point k = (0, 0.5, 1)", "band_gap_with_spin_orbit_eV": 1.73, "least_direct_gap_with_spin_orbit_eV": 2.86}, "structure": {"cell": {"a": 4.226, "c": 23.196}, "sites": [["K", "3a", 0, 0, 0], ["Y", "3a", 0, 0, 0.4839], ["Te", "3a", 0, 0, 0.2299], ["S", "3a", 0, 0, 0.758]], "relaxed_in": "r²SCAN+rVV10", "starting_structure": "a calculated one from the Open Quantum Materials Database"}, "ground_state": {"method": "r²SCAN+rVV10", "program": "dft", "energy_above_hull_meV_per_atom": 39, "band_gap_eV": 1.56, "band_gap_with_spin_orbit_eV": 1.32, "magnetic_order": "none"}, "run_times": {"this_property": ["HSE06 single point with band energies (4 atoms, 100 k-points, bands at 2 k-points): 14 s on 16 vCPUs (Intel Xeon).", "HSE06 single point (4 atoms, 32 k-points): 6 s on 16 vCPUs (Intel Xeon).", "HSE06+SOC single point (4 atoms, 32 k-points): 19 s on 16 vCPUs (Intel Xeon).", "Together these used 10 vCPU-minutes."]}}